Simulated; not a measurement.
{"formula": "Mg2VRh3", "space_group": "P4/mmm", "property": "magnetic ground state among collinear orders", "method": {"name": "r²SCAN", "program": "dft", "known_error": "On metals of V to Ni other than oxides and halides in our tests, it told rightly whether a magnet has a net moment or is an antiferromagnet in 82 of 96, made strong magnets' net moments 14% too large on average, and gave moments to 13 of 22 that have no magnetic order. Its competing phases and elements may have used one too. Put on one zero, their energies agreed within 0.13 meV per atom in nine of ten, but about one magnetic run in fifty ended in another state."}, "notes": ["The moments are spins alone, and a site's is that within a sphere whose radius is about 0.4 of its atom's shortest bond.", "r²SCAN can give a metal moments that are too large, or that the real one lacks, and can choose the wrong order."], "caution": "Some of these results are doubtful; see the notes after them.", "structure": {"cell": {"a": 3.036, "c": 9.314}, "sites": [["Mg", "2g", 0, 0, 0.3364], ["V", "1a", 0, 0, 0], ["Rh", "1d", 0.5, 0.5, 0.5], ["Rh", "2h", 0.5, 0.5, 0.1543]], "relaxed_in": "r²SCAN", "starting_structure": "a calculated one from the Alexandria database"}, "values": {"magnetic_order": "antiferromagnetic", "kind_of_order_is_decided_in_this_method": false, "net_moment_μB_per_formula_unit": 0.0, "site_moments_μB": {"V": [0.73, -0.73]}, "list_of_orders": [{"order": "the ground state's order (spins opposed in none of the V–V pairs at 3.04 Å and all at 9.30 Å)", "energy_meV_per_magnetic_atom": -6.1}, {"order": "parallel spins", "energy_meV_per_magnetic_atom": 0}, {"order": "spins opposed in 1/4 of the V–V pairs at 3.04 Å and all at 9.30 Å", "energy_meV_per_magnetic_atom": 10.8}, {"order": "spins opposed in half of the V–V pairs at 3.04 Å and all at 9.30 Å (0.6 μB on V)", "energy_meV_per_magnetic_atom": 21}, {"order": "spins opposed in all of the V–V pairs at 3.04 Å and all at 9.30 Å (0.4 μB on V)", "energy_meV_per_magnetic_atom": 27}]}, "ground_state": {"method": "r²SCAN", "program": "dft", "energy_above_hull_meV_per_atom": 39}, "notes_on_the_results": {"notes": ["By their coarse meshes of k-points, the list's energies can be several meV off.", "The crystal lies 39 meV per atom above another structure of this formula, one built by analogy with a form of Mg₂TiRh₃, in space group Cmmm.", "The magnetic order is undecided, since the lowest states are too close to rank with confidence. One of them has a net moment of 0.7 μB per formula unit, and the values are for another. Spins are parallel out to 9.11 Å, and opposed in all of the V–V pairs at 9.31 Å and in none at 9.60 Å. The spins form alternating (001) layers, 9.3 Å apart.", "This is the lowest state found from nine collinear starts. The list's distances and energies, per V, are from rougher runs with fewer k-points, on the structure relaxed from parallel spins. With the two compared states relaxed and with the full k-points, this state lies 4.0 meV per V below parallel spins. The list leaves out further states, from +26 up."]}}